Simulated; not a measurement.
{"formula": "Li8PuO6", "space_group": "R-3", "property": "lattice thermal conductivity", "of": {"temperature_K": 300}, "method": {"name": "the phonons' Boltzmann equation with three-phonon, four-phonon and isotope scattering but none by spins, and wave-like tunnelling between branches, on forces from r²SCAN", "program": "The DFT code, phono3py 4.13 and FourPhonon 1.3, with our own scripts for the force constants"}, "notes": ["The crystal is taken as perfectly ordered, and any mixing of its elements on one kind of site, as in a solid solution, would usually lower the conductivity, and greatly if their masses differ widely.", "The conductivity is a mean over directions, for the perfect lattice as it is at 0 K, whether or not that survives to this temperature.", "The force constants were fitted to the forces in 92 randomly displaced supercells, with Born charges found by perturbation theory with PBEsol+U, on the crystal as relaxed in that, with a U of 4 eV on Pu.", "The forces are those of the ferromagnetic state that was calculated, at 0 K. Heat that the spins carry is left out, and so is their scattering of phonons. That scattering would lower the lattice's part, above all where the spins are disordered. In our test at 300 K, MnF₂, MnO and MnTe, and NiO and Fe₂O₃ with a U, came out at 0.7 to 1.4 times their measured conductivities, but Cr₂O₃ at 3.4 times.", "The strongest bonds set the cubic forces' share, which says little of a loosely held atom.", "The carriers' medians are weighted by the heat that each mode carries, and that of the free path needn't be the product of the other two. These medians follow whichever modes still carry the heat, so more scattering can raise them.", "Branches are counted from the lowest at each wavevector.", "The phonons' mesh has 441 wavevectors, and a listed mode's share of the heat is that of all its equivalent wavevectors together. The modes nearest Γ also stand for the longer waves that the mesh misses, so their shares, and those of the lowest frequencies, depend on the mesh.", "Tunnelling between branches is in the conductivity, and is left out of the shares of the heat and of the medians.", "An element's sites are numbered in the order in which the structure lists them.", "The heat capacity and the diffusivity too are the vibrations' alone.", "Pu is taken as one isotope, and the defects that radioactive decay leaves in a real crystal, which lower its conductivity, are left out.", "Wavevectors q are in the reciprocal axes of the conventional cell.", "The vibrations are calculated without spin–orbit coupling, which can shift them with such heavy atoms.", "We haven't tested the vibrations of any compound of Np, Pu, Am or Cm against measurement.", "The remaining notes are on the crystal's structure and ground state.", "A partly filled 5f shell has several states in r²SCAN, and a calculation can end in one that is up to 0.1 eV per atom above the lowest, with another gap and another ranking of the magnetic orders.", "r²SCAN puts the filled 5f levels of plutonium too high and the empty ones too low, so the real gap may be much wider than r²SCAN's, as it was by 1.5 to 2 eV in our tests of three dioxides.", "r²SCAN can choose the wrong magnetic order, or give one to a crystal that really has none."], "caution": "Some of these results are doubtful; see the notes after them.", "values": {"conductivity_W_per_m_K": 3.5, "conductivity_by_axis_W_per_m_K": {"a": 3.5, "b": 3.5, "c": 3.5}, "isotopically_pure_conductivity_W_per_m_K": 3.5, "conductivity_in_100_nm_grains_W_per_m_K": 2.7, "conductivity_by_axis_within_one_100_nm_grain_W_per_m_K": {"a": 2.6, "b": 2.6, "c": 2.7}, "frequency_below_which_heat_is_carried_in_100_nm_grains_cm-1": {"50%": 67, "90%": 223}, "percent_of_heat_by_the_lowest_three_branches_in_100_nm_grains": 83, "lattice_thermal_diffusivity_mm2_per_s": 1.1, "isochoric_heat_capacity_MJ_per_m3_K": 3.24, "heat_carriers": {"median_free_path_nm": 35, "median_speed_km_per_s": 3.4, "median_lifetime_ps": 8.1, "percent_of_heat_capacity_that_carries_half_the_heat": 0.39}, "frequency_below_which_heat_is_carried_cm-1": {"50%": 57, "90%": 162}, "percent_of_heat_by_frequency_cm-1": {"0 to 50": 38, "50 to 100": 48, "100 to 150": 3, "150 to 200": 3, "200 to 250": 3, "250 to 300": 1, "over 300": 5}, "percent_of_heat_by_branch": {"1": 23, "2": 36, "3": 29, "4": 1, "5": 1, "6": 1, "7 to 45": 8}, "modes_that_carry_the_most_heat": [{"branch": 2, "at": "q = (1/7, 0, 0)", "equivalent_wavevectors": 6, "frequency_cm-1": 39, "speed_km_per_s": 3.8, "lifetime_ps": 27, "percent_of_heat": 11.3}, {"branch": 3, "at": "q = (1/7, 0, 0)", "equivalent_wavevectors": 6, "frequency_cm-1": 57, "speed_km_per_s": 5.2, "lifetime_ps": 12, "percent_of_heat": 9.1}, {"branch": 3, "at": "q = (0, 1/7, 1/3)", "equivalent_wavevectors": 6, "frequency_cm-1": 70, "speed_km_per_s": 5.2, "lifetime_ps": 8.2, "percent_of_heat": 5.0}, {"branch": 3, "at": "q = (1/7, 0, 1/3)", "equivalent_wavevectors": 6, "frequency_cm-1": 67, "speed_km_per_s": 5.0, "lifetime_ps": 6.8, "percent_of_heat": 4.0}, {"branch": 3, "at": "q = (0, 0, 1/3)", "equivalent_wavevectors": 2, "frequency_cm-1": 41, "speed_km_per_s": 5.7, "lifetime_ps": 18, "percent_of_heat": 3.9}, {"branch": 1, "at": "q = (1/7, 0, 1/3)", "equivalent_wavevectors": 6, "frequency_cm-1": 42, "speed_km_per_s": 3.9, "lifetime_ps": 10, "percent_of_heat": 3.6}, {"branch": 2, "at": "q = (1/7, 0, 1/3)", "equivalent_wavevectors": 6, "frequency_cm-1": 42, "speed_km_per_s": 3.3, "lifetime_ps": 14, "percent_of_heat": 3.5}, {"branch": 1, "at": "q = (0, 0, 1/3)", "equivalent_wavevectors": 2, "frequency_cm-1": 24, "speed_km_per_s": 3.5, "lifetime_ps": 40, "percent_of_heat": 3.1}], "heat_capacity_weighted_anharmonic_linewidth_percent_of_frequency": 6.4, "cubic_forces_at_classical_thermal_displacements_percent_of_harmonic": 18, "four_phonon_percent_of_heat_carrying_phonons_scattering": 8, "tunnelling_percent_of_conductivity": 22}, "structure": {"cell": {"a": 5.563, "c": 16.038}, "sites": [["Li", "6c", 0, 0, 0.3566], ["Li", "18f", 0.0229, 0.3765, 0.8761], ["Pu", "3a", 0, 0, 0], ["O", "18f", 0.0076, 0.3577, 0.7523]], "relaxed_in": "r²SCAN", "starting_structure": "a calculated one from the Open Quantum Materials Database"}, "ground_state": {"method": "r²SCAN", "program": "dft", "energy_above_hull_meV_per_atom": 16, "magnetic_order": "ferromagnetic", "kind_of_order_is_decided_in_this_method": false}, "notes_on_the_results": {"notes": ["The conductivity would be 7% higher without four-phonon scattering, and unchanged in the relaxation-time approximation.", "Our own correction for the longest sound waves, which phono3py's mesh samples poorly, gives 17% of the conductivity.", "The grains' walls are taken to scatter every phonon. The conductivity in grains includes 0.76 W/(m K) of tunnelling, which was calculated again with the walls' scattering added to the modes' widths. The values by axis within one grain include tunnelling.", "Tunnelling isn't calculated again for the mean values without four-phonon scattering and with one isotope of each element, but is held at 0.77 W/(m K).", "By the fitted force constants, the lowest optical mode at Γ is 164 cm⁻¹, with 75% of its kinetic energy on Li (67% on Li1) and 25% on O; and the lowest mode of the waves that double the cell, at q = (1/2, 0, 1/2), is 81 cm⁻¹, with 78% of its kinetic energy on Pu and 14% on O. A mode can be low because its atoms are heavy, so these shares needn't show which atom is held most loosely.", "At 300 K its phonons are strongly damped. Heat then also shifts their frequencies, which is left out, and can change the value by a third or more.", "A separate calculation of its harmonic spectrum, by frozen waves, found no imaginary mode at its own wavevectors.", "The remaining notes are on the crystal's structure and ground state.", "The ground state's moments on plutonium are the spins alone, without the orbital moments that spin–orbit coupling brings. The real moments on plutonium, and their order, may be quite different, or they may vanish.", "The magnetic order is undecided, since the lowest states are too close to rank with confidence.", "The gap depends on the order: in r²SCAN and on the same k-points, another state, with opposed spins and no net moment, has a gap that is 0.09 eV wider."], "on_the_method": {"known_error": "In our test of r²SCAN near 300 K on 7 crystals with such strongly damped phonons, it was typically a factor of 1.4 from the measured value, and mostly too low. None of those was a metal or a magnet, or held hydrogen."}}, "run_times": {"this_property": ["Drawing of randomly displaced supercells: 2 s on 4 vCPUs (Intel Xeon).", "r²SCAN single point, 96 runs (spin-polarised): from 63 s (45 atoms, 18 k-points) to 8.0 min (75 atoms, 12 k-points) on 16 vCPUs, summing to 5.7 h.", "PBEsol+U single point, 5 runs (15 atoms, spin-polarised): from 8 s (50 k-points, light settings) to 36 s (320 k-points) on 4 vCPUs (Intel Xeon), summing to 70 s.", "PBEsol+U search for the lowest filling of the orbitals, 2 runs (15 atoms, 25 k-points, spin-polarised, light settings): 5 to 67 s each on 4 vCPUs (Intel Xeon).", "PBEsol+U relaxation (15 atoms, 4×4×4 k-mesh, spin-polarised, 8 steps): 78 s on 4 vCPUs (Intel Xeon).", "PBEsol+U single point with band energies, 2 runs (15 atoms, 320 k-points, spin-polarised): 13 s (bands at 90 k-points) and 15 s (bands at 50 k-points) on 16 vCPUs (Intel Xeon).", "PBEsol+U DFPT permittivity and Born charges with their ground state (15 atoms, 100 k-points, spin-polarised): 1.8 min on 16 vCPUs (Intel Xeon).", "phono3py and FourPhonon, phonon Boltzmann transport with three-phonon scattering and randomly sampled four-phonon processes, after a fit of force constants to given forces (15 atoms, 441 three-phonon q-points): 5.5 min on 16 vCPUs (AMD EPYC).", "Together these used 94 vCPU-hours."]}}